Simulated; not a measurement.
{"formula": "CsTlAg2Cl4", "space_group": "I222", "property": "spin–orbit splittings at the band edges", "method": {"name": "r²SCAN with spin–orbit coupling", "program": "dft", "known_error": "In our tests on 11 semiconductors with no atom heavier than tellurium, r²SCAN's split-off energies were typically 5% under the measured ones (in Carrier and Wei, arXiv:cond-mat/0403409), while its gaps are usually too narrow, and its spin splittings have had only one test against measurement (Sakano et al., arXiv:1205.3005)."}, "notes": ["The bands, and so the gap, were made self-consistent with spin–orbit coupling, with no atom moved.", "Coordinates of k are in the reciprocal axes of the conventional cell.", "The remaining notes are on the crystal's structure and ground state.", "r²SCAN+rVV10 puts Cu's and Ag's filled d levels too high, so such a compound's gap is typically 1 to 2 eV too narrow, and can close."], "structure": {"cell": {"a": 7.566, "b": 7.807, "c": 8.001}, "sites": [["Cs", "2a", 0, 0, 0], ["Tl", "2c", 0, 0, 0.5], ["Ag", "4j", 0, 0.5, 0.192], ["Cl", "8k", 0.2274, 0.2903, 0.7776]], "relaxed_in": "r²SCAN+rVV10", "starting_structure": "a calculated one from the Alexandria database"}, "values": {"r²SCAN_gap_without_the_coupling_eV": 2.48, "r²SCAN_gap_with_the_coupling_eV": 2.46, "valence_top_at": "zone-boundary point k = (0, 0, 1)", "conduction_bottom_at": "Γ", "valence_spin_splitting_meV": 0, "valence_spin_splitting_coefficient_α_eV_Å": "under 0.05", "conduction_spin_splitting_meV": 0, "conduction_spin_splitting_coefficient_α_eV_Å": "under 0.05"}, "ground_state": {"method": "r²SCAN+rVV10", "program": "dft", "energy_above_hull_meV_per_atom": 56, "magnetic_order": "none"}, "notes_on_the_results": {"notes": ["Without the coupling, neither edge is a threefold level that lies clear of the other bands, so no split-off energy is given.", "Spins at the valence edge: the band's two branches lie within 1 meV of each other. Near the zone-boundary point k = (0, 0, 1) they have no splitting that is linear in k, or one with a coefficient under 0.05 eV Å. The fit gives about 0.017, which is too small to be resolved here.", "Spins at the conduction edge: the band's two branches lie within 1 meV of each other. Near Γ they have no splitting that is linear in k, or one with a coefficient under 0.05 eV Å. The fit gives about 0.024, which is too small to be resolved here."]}, "run_times": {"this_property": ["r²SCAN single point, 2 runs (8 atoms): 7 s (45 k-points) and 29 s (192 k-points) on 4 vCPUs.", "r²SCAN single point with band energies, 2 runs (8 atoms, 45 k-points): 9 s (bands at 16 k-points) and 13 s (bands at 51 k-points) on 4 vCPUs (AMD EPYC).", "r²SCAN+SOC single point with band energies (8 atoms, 45 k-points, with a search for the band edges over many further k-points): 86 s on 16 vCPUs (Intel Xeon).", "Together these used 27 vCPU-minutes."]}}